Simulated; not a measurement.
{"material": "amorphous SiO₂/largely crystalline HfO₂ with an oxide layer of 50% Sc and 50% V", "family": "dipole layers between amorphous silica and largely crystalline hafnia", "design": {"dopant": "Sc", "codopant": "V", "share": 50}, "added_cations_1e14_per_cm2": {"Sc": 3.63, "V": 3.63}, "method": "Learned potentials made this structure. NEP89 quenched the two films, and PET-MAD relaxed them, and then, with every mass set to 25 u, melted the middle of the stack at 5000 K, held it at 3200 K for 4.5 ps, cooled it to 1400 K in 9 ps and then to 100 K, and relaxed it. r²SCAN at 500 eV (PAW, Γ point, dipole correction) then relaxed it for up to 12 steps, towards 0.12 eV/Å. Atoms tagged 0 stayed where the potentials put them, and those tagged 2 moved as one body. The undoped stacks' and crystalline oxides' values were calculated beforehand in the DFT code, with the same PAW files. A threshold shift is the vacuum step of a blank, which is the same stack with a layer of HfO₂, less this stack's.", "check_against_measurements": "This method missed its check: for six elements, differences between mean shifts were 0.32 V off, where 0.25 was allowed and predicting no change gives 0.44. That supports a large change's direction, and not its size. The other quantities are unchecked. Measured with Sc alone, in other stacks: −0.05 V for a whole film of its oxide, with fixed charge taken out (Adachi et al., ECS Transactions 11(4), 157, 2007). No measured shift was compared for V.", "limits": "There is no silicon channel, gate metal or fixed charge, and the layer was put at the interface by hand. The potentials have no explicit long-range electrostatics. PET-MAD's energies favour large dipoles more than r²SCAN's do, so it probably exaggerates differences between layers. The slab's free faces can set its gap. The melt's height is fixed by an assumed volume for each oxide, which the added thickness mostly repeats.", "note": "This is one small glass. Its step scatters from glass to glass by 0.6 to 1.2 V, depending on the layer, so only the mean of many is a prediction. A state's shares are as the DFT code divides it among the atoms, and another division would give other shares.", "zero_of_the_shifts": "The blank only adds HfO₂ to HfO₂, which should shift nothing, yet its vacuum step lies 0.26 ± 0.05 V from that of the stack with no layer, for an unknown cause. So the zero of these shifts is unsure by about that much, and those from the blank were mostly more negative than the measured ones. This layer's mean shift is negative from the blank and positive from the stack with no layer, so the calculation doesn't show which way it moves a threshold.", "threshold_shift_of_all_cells_V": {"mean": -0.174, "standard_error": 0.071, "cells": 126, "mean_from_the_stack_with_no_layer": 0.092}, "r2SCAN": {"vacuum_step_hafnia_less_silica_eV": -0.296, "slab_gap_eV": 2.878, "highest_filled_state_shares": {"Si": 0.0, "O": 0.95, "Hf": 0.04, "V": 0.01, "Sc": 0.01}, "lowest_empty_state_shares": {"Si": 0.0, "O": 0.28, "Hf": 0.02, "V": 0.65, "Sc": 0.05}, "threshold_shift_V": -1.499, "largest_force_left_eV_per_angstrom": 0.08, "dopants": {"Sc": {"effective_coordination_number": 4.76, "oxygen_bond_angstrom": 2.045, "share_of_its_oxygens_on_Si": 0.11, "share_of_its_oxygens_on_Hf": 0.61}, "V": {"effective_coordination_number": 3.95, "oxygen_bond_angstrom": 1.701, "share_of_its_oxygens_on_Si": 0.0, "share_of_its_oxygens_on_Hf": 0.69}}, "Si_O_Si_bridges": 47, "oxygens_on_one_Si": 2, "O_O_bonds": 0}, "structure_from_the_learned_potentials": {"cell_angstrom": [10.5, 10.5, 29.0], "elements": "Si O O Si O O Si O O O O O O O O O O O Si Si O Si O O O O Si Si O O Si O O Si Si O Si O Si Si O O O O Si Si O O O O O O O Si Si O O O Si Si Si O O Si O O O Si O O O Si O O O O Hf O O O O Hf O O O O Hf O O O O O O Hf O Hf O O Hf O O O O Hf Hf Hf Hf Hf O Hf Hf Hf Hf O Hf Hf Hf O Hf O O O O Hf O Hf O O O O O O O O O O Hf O O Hf O Hf O O O V O V O Sc O O Sc O O O O O V O O Sc V O O O Sc O", "tags": "001001101000110110010000100110111011001001111000011011011100100101110101111211211112112222121222212212221121211121221122111221112212122211222112111111111111111111111111", "positions_angstrom": [[9.808, 4.388, 5.841], [6.827, 3.411, 7.635], [9.619, 6.292, 11.859], [0.954, 9.727, 6.288], [6.502, 7.398, 5.292], [4.888, 6.733, 9.719], [3.005, 4.499, 8.987], [2.878, 5.903, 8.197], [8.698, 7.436, 9.623], [0.759, 0.532, 5.303], [5.803, 4.938, 5.844], [9.678, 7.114, 7.296], [5.305, 5.572, 12.078], [4.186, 0.988, 11.387], [9.866, 4.404, 7.456], [2.986, 8.333, 9.065], [9.547, 1.378, 11.71], [4.779, 7.23, 7.129], [6.358, 0.833, 6.276], [8.521, 0.305, 10.981], [8.28, 4.0, 5.447], [10.03, 7.358, 5.733], [0.396, 3.266, 5.348], [7.738, 0.859, 7.175], [6.391, 4.417, 10.019], [0.888, 8.255, 5.607], [6.811, 3.658, 6.038], [10.002, 6.847, 10.42], [2.168, 9.868, 11.1], [4.859, 0.7, 6.992], [0.116, 4.227, 8.855], [3.167, 7.339, 11.532], [2.014, 4.341, 14.8], [3.263, 0.778, 7.427], [5.831, 3.394, 8.89], [3.25, 4.856, 10.57], [3.914, 7.117, 8.473], [10.159, 9.804, 7.31], [5.694, 1.565, 11.125], [6.037, 6.415, 6.488], [4.265, 3.652, 8.454], [10.406, 3.789, 12.346], [5.83, 1.922, 9.55], [1.646, 3.712, 8.71], [4.173, 6.115, 11.061], [0.844, 1.93, 6.153], [7.196, 6.24, 7.646], [6.655, 10.052, 5.295], [10.175, 5.834, 5.166], [1.569, 1.92, 11.094], [0.186, 5.68, 9.555], [2.39, 1.992, 6.716], [0.716, 7.96, 10.658], [2.748, 0.878, 10.635], [7.415, 8.677, 5.69], [8.996, 9.435, 11.62], [9.958, 3.16, 9.872], [3.047, 0.895, 9.045], [9.21, 0.554, 7.822], [8.287, 7.394, 8.065], [0.046, 2.578, 11.281], [6.299, 2.237, 5.432], [8.869, 8.301, 5.045], [2.313, 8.323, 10.539], [10.222, 1.77, 7.353], [7.8, 4.536, 12.306], [6.957, 0.584, 11.376], [6.358, 4.373, 11.655], [7.6, 8.695, 7.332], [8.894, 0.405, 9.394], [2.43, 9.941, 6.956], [9.313, 4.964, 12.763], [6.4, 5.521, 20.398], [9.847, 9.591, 16.243], [8.021, 0.091, 18.646], [6.292, 8.966, 23.944], [6.009, 4.104, 17.361], [4.036, 8.052, 17.59], [2.793, 8.968, 23.945], [9.945, 5.364, 20.24], [9.915, 0.093, 20.275], [0.914, 0.572, 15.746], [7.776, 7.789, 15.292], [4.538, 6.563, 21.941], [1.264, 8.452, 18.196], [3.071, 7.684, 20.059], [4.536, 2.565, 23.517], [9.79, 6.527, 23.902], [1.04, 9.287, 22.132], [2.79, 3.713, 23.955], [6.143, 6.088, 16.395], [6.287, 1.272, 23.888], [8.066, 7.888, 18.041], [2.79, 10.402, 22.412], [1.032, 1.317, 21.932], [6.292, 10.403, 22.415], [4.536, 1.312, 21.932], [2.742, 1.698, 15.649], [9.791, 10.407, 22.418], [9.792, 8.97, 23.95], [7.711, 5.159, 18.128], [4.541, 9.285, 22.126], [8.04, 1.316, 21.936], [4.542, 7.819, 23.522], [1.199, 1.032, 19.728], [8.334, 1.69, 19.716], [1.037, 2.565, 23.522], [1.268, 4.063, 19.276], [6.285, 3.714, 23.945], [1.097, 7.057, 19.858], [8.185, 6.38, 19.635], [4.313, 9.225, 19.598], [8.043, 7.819, 23.523], [9.766, 7.92, 19.85], [6.288, 5.153, 22.421], [2.789, 5.154, 22.428], [4.548, 6.149, 19.837], [2.56, 9.733, 16.045], [1.041, 7.821, 23.527], [9.788, 1.274, 23.893], [5.261, 2.167, 17.583], [2.724, 10.355, 20.385], [5.773, 9.664, 16.252], [9.79, 5.157, 22.429], [8.043, 6.565, 21.94], [9.549, 9.413, 18.444], [10.332, 2.647, 19.625], [5.745, 0.023, 20.236], [8.041, 4.039, 22.135], [8.044, 9.288, 22.13], [2.575, 5.239, 20.339], [2.79, 6.526, 23.898], [2.172, 7.025, 15.872], [2.786, 1.272, 23.883], [1.039, 4.04, 22.14], [6.293, 6.523, 23.893], [6.247, 7.955, 17.092], [9.804, 4.31, 16.763], [4.535, 4.036, 22.13], [8.038, 2.567, 23.522], [9.787, 3.716, 23.954], [4.778, 1.765, 19.586], [2.642, 2.519, 19.618], [1.036, 6.568, 21.944], [9.353, 5.302, 14.309], [8.862, 2.969, 16.355], [4.573, 4.742, 18.507], [2.466, 8.269, 16.928], [9.962, 6.891, 16.304], [0.24, 9.53, 12.476], [0.594, 0.494, 17.91], [9.869, 1.875, 15.516], [4.476, 0.567, 16.508], [1.09, 5.847, 18.281], [1.982, 3.79, 17.306], [7.444, 3.729, 15.675], [8.223, 2.439, 17.788], [0.848, 0.182, 13.866], [9.441, 8.171, 15.314], [5.75, 7.74, 19.22], [4.512, 3.929, 15.817], [0.922, 5.438, 16.224], [2.914, 3.444, 15.874], [3.96, 0.214, 18.331], [6.541, 2.602, 19.866], [5.791, 2.9, 12.044], [8.18, 5.721, 15.997], [10.265, 8.174, 13.86]]}, "structure_after_r2SCAN": {"cell_angstrom": [10.5, 10.5, 29.0], "elements": "Si O O Si O O Si O O O O O O O O O O O Si Si O Si O O O O Si Si O O Si O O Si Si O Si O Si Si O O O O Si Si O O O O O O O Si Si O O O Si Si Si O O Si O O O Si O O O Si O O O O Hf O O O O Hf O O O O Hf O O O O O O Hf O Hf O O Hf O O O O Hf Hf Hf Hf Hf O Hf Hf Hf Hf O Hf Hf Hf O Hf O O O O Hf O Hf O O O O O O O O O O Hf O O Hf O Hf O O O V O V O Sc O O Sc O O O O O V O O Sc V O O O Sc O", "tags": "001001101000110110010000100110111011001001111000011011011100100101110101111211211112112222121222212212221121211121221122111221112212122211222112111111111111111111111111", "positions_angstrom": [[9.808, 4.388, 5.841], [6.827, 3.411, 7.635], [9.583, 6.258, 11.84], [0.954, 9.727, 6.288], [6.502, 7.398, 5.292], [4.887, 6.718, 9.712], [3.003, 4.5, 8.986], [2.878, 5.903, 8.197], [8.702, 7.444, 9.617], [0.759, 0.532, 5.303], [5.803, 4.938, 5.844], [9.678, 7.114, 7.296], [5.31, 5.548, 12.073], [4.235, 0.907, 11.36], [9.866, 4.404, 7.456], [2.988, 8.331, 9.065], [9.663, 1.307, 11.713], [4.779, 7.23, 7.129], [6.358, 0.833, 6.276], [8.587, 0.257, 10.999], [8.28, 4.0, 5.447], [10.03, 7.358, 5.733], [0.396, 3.266, 5.348], [7.738, 0.859, 7.175], [6.372, 4.4, 10.006], [0.888, 8.255, 5.607], [6.811, 3.658, 6.038], [9.995, 6.839, 10.428], [2.172, 9.857, 11.083], [4.859, 0.7, 6.992], [0.115, 4.214, 8.857], [3.181, 7.337, 11.528], [2.476, 4.06, 14.997], [3.263, 0.778, 7.427], [5.825, 3.375, 8.886], [3.248, 4.853, 10.566], [3.914, 7.117, 8.473], [10.159, 9.804, 7.31], [5.728, 1.529, 11.109], [6.037, 6.415, 6.488], [4.265, 3.652, 8.454], [10.435, 3.766, 12.309], [5.838, 1.9, 9.534], [1.648, 3.715, 8.694], [4.18, 6.108, 11.064], [0.844, 1.93, 6.153], [7.196, 6.24, 7.646], [6.655, 10.052, 5.295], [10.175, 5.834, 5.166], [1.636, 1.923, 11.086], [0.162, 5.661, 9.557], [2.39, 1.992, 6.716], [0.729, 7.925, 10.641], [2.784, 0.85, 10.633], [7.415, 8.677, 5.69], [9.062, 9.403, 11.662], [9.984, 3.105, 9.852], [3.057, 0.886, 9.039], [9.21, 0.554, 7.822], [8.287, 7.394, 8.065], [0.101, 2.552, 11.264], [6.299, 2.237, 5.432], [8.869, 8.301, 5.045], [2.309, 8.304, 10.539], [10.222, 1.77, 7.353], [7.82, 4.434, 12.215], [7.025, 0.594, 11.37], [6.348, 4.341, 11.64], [7.6, 8.695, 7.332], [8.917, 0.375, 9.397], [2.43, 9.941, 6.956], [9.302, 4.91, 12.715], [7.004, 5.183, 20.562], [10.464, 9.267, 16.375], [8.649, -0.206, 18.793], [6.914, 8.6, 24.124], [6.5, 3.911, 17.459], [4.622, 7.855, 17.732], [3.415, 8.603, 24.126], [10.55, 5.017, 20.415], [10.549, -0.263, 20.439], [1.438, 0.305, 15.896], [8.282, 7.662, 15.507], [5.16, 6.198, 22.121], [1.849, 8.159, 18.377], [3.683, 7.368, 20.214], [5.158, 2.2, 23.698], [10.412, 6.161, 24.083], [1.662, 8.922, 22.312], [3.412, 3.348, 24.135], [6.692, 5.872, 16.516], [6.91, 0.907, 24.068], [8.687, 7.546, 18.175], [3.412, 10.037, 22.592], [1.654, 0.952, 22.113], [6.914, 10.038, 22.596], [5.158, 0.947, 22.112], [3.272, 1.412, 15.788], [10.413, 10.042, 22.598], [10.414, 8.605, 24.13], [8.237, 4.869, 18.263], [5.163, 8.92, 22.307], [8.662, 0.951, 22.116], [5.164, 7.454, 23.702], [1.826, 0.692, 19.892], [8.977, 1.352, 19.925], [1.66, 2.2, 23.703], [1.897, 3.731, 19.505], [6.907, 3.348, 24.125], [1.704, 6.747, 20.07], [8.784, 6.024, 19.79], [4.896, 8.932, 19.721], [8.665, 7.454, 23.703], [10.366, 7.58, 20.016], [6.91, 4.788, 22.602], [3.411, 4.789, 22.608], [5.162, 5.86, 20.026], [3.06, 9.455, 16.168], [1.663, 7.456, 23.708], [10.41, 0.909, 24.073], [5.868, 1.958, 17.815], [3.327, 10.006, 20.566], [6.361, 9.479, 16.496], [10.412, 4.791, 22.609], [8.665, 6.2, 22.12], [10.152, 9.084, 18.612], [10.986, 2.308, 19.867], [6.348, -0.331, 20.398], [8.663, 3.674, 22.315], [8.666, 8.923, 22.31], [3.194, 4.923, 20.528], [3.412, 6.161, 24.079], [2.791, 6.746, 16.061], [3.408, 0.906, 24.063], [1.661, 3.675, 22.32], [6.915, 6.158, 24.073], [6.838, 7.731, 17.258], [10.339, 4.132, 16.715], [5.158, 3.671, 22.31], [8.66, 2.202, 23.702], [10.41, 3.351, 24.135], [5.416, 1.448, 19.828], [3.26, 2.2, 19.83], [1.658, 6.202, 22.125], [9.305, 5.212, 14.247], [9.408, 2.72, 16.557], [5.082, 4.56, 18.607], [3.041, 8.024, 17.09], [10.564, 6.585, 16.171], [0.339, 9.585, 12.57], [1.184, 0.208, 18.055], [10.366, 1.587, 15.731], [5.088, 0.398, 16.718], [1.668, 5.533, 18.494], [2.553, 3.467, 17.494], [7.944, 3.387, 15.894], [8.981, 2.236, 18.076], [1.21, 0.035, 13.976], [9.942, 7.946, 15.366], [6.338, 7.437, 19.362], [5.024, 3.637, 15.923], [1.554, 5.194, 16.505], [3.424, 3.148, 16.018], [4.53, -0.019, 18.515], [7.184, 2.225, 20.14], [5.762, 2.871, 12.019], [8.703, 5.49, 16.11], [10.521, 8.073, 13.793]]}, "run_times": ["melt and quench of 2 cells with the learned potential PET-MAD, 64 runs (168 atoms): 1,994 to 5,073 s each on 4 vCPUs (AMD EPYC, Intel Xeon).", "r²SCAN relaxation, 128 runs (168 atoms): 128 to 999 s each on 16 vCPUs (AMD EPYC, Intel Xeon).", "HSE06 single point, 4 runs (168 atoms): 721 to 1,553 s each on 16 vCPUs (AMD EPYC, Intel Xeon)."]}